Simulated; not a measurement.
{"formula": "Zn4MnSe5", "space_group": "Cm", "property": "orbital make-up of the electronic states", "method": {"name": "r²SCAN, with Löwdin's projections of the states", "program": "our DFT code", "known_error": "In our tests on 61 crystals, our DFT code and VASP agreed within 0.05 eV on a centre and 1 point on a share nine times in ten, but another choice of orbitals often changes a share by 10 to 60% of itself, and typically moves a centre by 0.1 eV, or by 0.3 for an early metal's d and 0.7 for a metal's p."}, "notes": ["Our DFT code projects the states on free atoms' orbitals, made orthogonal by Löwdin's method, and our own script averages over energy, so counts and shares are approximate.", "A shell's centre is the mean energy of the middle 80% of its filled states, over all its element's atoms, and its marks are the means around their 10% and 90% points. Its count includes its share of the bonds, so a formally empty shell has one too.", "In our tests against measurement (in arXiv:1505.05245 and arXiv:2007.11150), r²SCAN put the d states of Zn and Cd 1.6 to 3.2 eV too high.", "Energies are from the valence-band top, and states are counted down to −12 eV, or −17 for Zn 3d and Se 4p. A shell may have gaps between its marks, so its centre is a mean and needn't be a level. Weight in a distant band can pull a mark far out, and the centre too.", "The shares of the highest filled and the lowest empty state are means over any states that are degenerate with them. Those within 0.3 eV can differ, since a flatter band nearby can outweigh that state.", "These states are calculated without spin–orbit coupling, which would split Se 4p.", "The remaining notes are on the crystal's structure and ground state.", "r²SCAN can choose the wrong magnetic order, or give one to a crystal that really has none."], "caution": "Some of these results are doubtful; see the notes after them.", "structure": {"cell": {"a": 13.385, "b": 4.019, "c": 9.894, "beta": 119.38}, "sites": [["Zn", "2a", 0, 0, 0], ["Zn", "2a", 0.1997, 0, 0.796], ["Zn", "2a", 0.4029, 0, 0.6061], ["Zn", "2a", 0.6043, 0, 0.4028], ["Mn", "2a", 0.8019, 0, 0.2009], ["Se", "2a", 0.0069, 0, 0.2525], ["Se", "2a", 0.1967, 0, 0.0423], ["Se", "2a", 0.4002, 0, 0.8525], ["Se", "2a", 0.6002, 0, 0.6486], ["Se", "2a", 0.8041, 0, 0.4582]], "relaxed_in": "r²SCAN", "starting_structure": "a calculated one from the Materials Project"}, "values": {"filled_shells": {"Zn 3d": {"electrons_per_atom": 10.0, "centre_eV": -6.48, "lower_mark_eV": -6.7, "upper_mark_eV": -6.0}, "Mn 3d": {"electrons_per_atom": 5.3, "centre_eV": -2.52, "lower_mark_eV": -3.7, "upper_mark_eV": -0.7}, "Se 4p": {"electrons_per_atom": 5.2, "centre_eV": -2.55, "lower_mark_eV": -5.3, "upper_mark_eV": -0.8}}, "shares_within_0.3_eV_of_the_valence_band_top_percent": {"Se 4p": 75, "Mn 3d": 18, "Zn 3d": 4, "the rest": 3}, "shares_within_0.3_eV_of_the_conduction_band_bottom_percent": {"Se 4p": 7, "Mn 3d": 5, "the rest": 88}, "shares_of_the_highest_filled_state_percent": {"Se 4p": 78, "Mn 3d": 16, "Zn 3d": 4, "the rest": 2}, "shares_of_the_lowest_empty_state_percent": {"Se 4p": 2, "Mn 3d": 1, "the rest": 97}}, "ground_state": {"method": "r²SCAN", "program": "our DFT code", "energy_above_hull_meV_per_atom": 7, "magnetic_order": "antiferromagnetic"}, "notes_on_the_results": {"notes": ["The rest of the states lies in shells that aren't named, such as most elements' outer s, or in no orbital, as between the atoms. At the conduction-band bottom it is so large that the named shells are a poor description. Most metals' empty p shells aren't projected on, so their neighbours' counts and shares take in part of that weight.", "The remaining notes are on the crystal's structure and ground state.", "Without a U, the gap in r²SCAN of a compound with moments on an open d shell can be several times too narrow."]}, "run_times": {"this_property": ["Our DFT code, r²SCAN single point with density of states (20 atoms, 48 k-points, 504-point k-mesh for the density of states, spin-polarised): 11 min on 16 vCPUs (AMD EPYC)."]}}